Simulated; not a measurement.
{"formula": "Hf2Mn4Al3C3", "space_group": "C2/c", "property": "relaxed structure and formation energy", "method": {"name": "r²SCAN", "program": "dft", "known_error": "On magnetic metals in our tests, it missed measured formation enthalpies by 0.08 eV per atom and volumes by 2% on average. Its competing phases and elements may have used any of our builds. Put on one zero, their energies agreed within 0.13 meV per atom in nine of ten, but about one magnetic run in fifty ended in another state."}, "notes": ["A learned potential took the relaxation's first steps, and DFT finished it. No distortion of lower symmetry was looked for, except any that an order of spins or orbitals brings, so the crystal may be unstable against one.", "The values with spin–orbit coupling rest on a further run, with no atom moved and the spins started along c. All the others leave it out.", "The hull is built from a list of measured and predicted phases of these elements, in the same method. Most of those were relaxed by a learned potential and then loosely by DFT, which in a few left the potential's cell as it was.", "In our tests the cohesive energies of 22 transition metals missed by 0.4 eV per atom on average, and a compound carries its elements' errors in proportion.", "The states at the Fermi level are averaged over about 0.1 eV.", "A label such as Mn1 counts that element's sites, in the structure's order.", "Our list of phases has no other structure of this formula, so none was compared.", "r²SCAN can give a metal moments that are too large, or that the real one lacks, and can choose the wrong order."], "values": {"formation_energy_eV_per_atom": -0.434, "energy_above_hull_meV_per_atom": 104, "cohesive_energy_eV_per_atom": 5.37, "band_gap_eV": 0.0, "states_at_fermi_level_per_eV_per_atom": 0.39, "unenhanced_sommerfeld_coefficient_mJ_per_K2_per_mol_of_atoms": 0.93, "density_g_per_cm3": 7.7, "volume_Å3_per_atom": 12.47, "magnetic_order": "ferrimagnetic", "kind_of_order_is_decided_in_this_method": true, "net_moment_μB_per_formula_unit": 0.01, "formation_energy_with_spin_orbit_eV_per_atom": -0.433, "band_gap_with_spin_orbit_eV": 0.0, "states_at_fermi_level_with_spin_orbit_per_eV_per_atom": 0.39, "dimensions_of_bonding": 3, "is_polar": false, "nearest_neighbours_Å": {"Mn–C": 1.98, "Hf–C": 2.25, "Al–Al": 2.59}, "neighbours": {"Hf": "3 C (1 at 2.25, 1 at 2.28 and 1 at 2.29 Å), 8 Mn at 2.98 to 3.05 Å, 6 Al at 3.07 to 3.20 Å and 2 Hf at 3.37 and 3.52 Å", "Mn1 and Mn2": "3 C at 1.98 to 2.00 Å, 5 Mn at 2.65 to 3.01 Å, 3 Al at 2.65 to 2.67 Å and 4 Hf at 2.98 to 3.05 Å", "Al1 and Al2": "4 Al at 2.59 to 2.61 Å, 4 Mn at 2.65 to 2.67 Å and 4 Hf at 3.07 to 3.20 Å", "C1 and C2": "4 Mn at 1.98 to 2.00 Å and 2 Hf at 2.25 to 2.29 Å [CMn₄Hf₂ octahedron, angles 84 to 99°]"}, "lowest_mixture_of_other_formulas": [{"formula": "MnAl", "space_group": "P4/mmm", "share_of_atoms": 0.333, "formation_energy_eV_per_atom": -0.324, "structure_is_from": "the Materials Project"}, {"formula": "HfC", "space_group": "Fm-3m", "share_of_atoms": 0.333, "formation_energy_eV_per_atom": -1.086, "structure_is_from": "the Materials Project"}, {"formula": "Mn2AlC", "space_group": "P6_3/mmc", "share_of_atoms": 0.333, "formation_energy_eV_per_atom": -0.203, "structure_is_by_analogy": true}], "energy_above_that_mixture_meV_per_atom": 104}, "structure": {"cell": {"a": 8.972, "b": 5.21, "c": 13.161, "beta": 103.31}, "sites": [["Hf", "8f", 0.0459, 0.0834, 0.8875], ["Mn", "8f", 0.1086, 0.4132, 0.0784], ["Mn", "8f", 0.2263, 0.417, 0.4216], ["Al", "4e", 0, 0.4302, 0.25], ["Al", "8f", 0.2431, 0.1594, 0.2496], ["C", "4c", 0.25, 0.25, 0], ["C", "8f", 0.0857, 0.2574, 0.5]], "relaxed_in": "r²SCAN", "before_relaxation": {"source": "a calculated one from the Open Quantum Materials Database", "space_group": "C2/c", "cell": {"a": 8.909, "b": 5.168, "c": 12.855, "beta": 103.49}, "sites": [["Hf", "8f", 0.0451, 0.0833, 0.8854], ["Mn", "8f", 0.1073, 0.4111, 0.0744], ["Mn", "8f", 0.2285, 0.4173, 0.4258], ["Al", "4e", 0, 0.4248, 0.25], ["Al", "8f", 0.245, 0.1602, 0.2493], ["C", "4c", 0.25, 0.25, 0], ["C", "8f", 0.0864, 0.2597, 0.5]]}}, "notes_on_the_results": {"notes": ["Through its 3 C, Hf shares edges with 1 Hf and 2 Mn, and corners with 1 Hf (Hf–C–Hf 180°) and 8 Mn. Through its 3 C, each Mn shares edges with 1 Hf and 2 Mn, and corners with 4 Hf and 5 Mn (Mn–C–Mn 96 to 180°). That count leaves out Al.", "The formation energy is relative to hcp Hf, antiferromagnetic δ-Mn (lower in r²SCAN than its usual form), fcc Al and graphite.", "Its opposed Mn moments are equal, as in an antiferromagnet, and it counts as ferrimagnetic only because no symmetry relates their sites."]}, "run_times": {"relaxation_and_ground_state": ["The learned potential PET-OMat, first guess at the structure, which DFT may not use (24 atoms): 14 s on 4 vCPUs (AMD EPYC).", "r²SCAN single point (24 atoms, 36 k-points, spin-polarised): 76 s on 4 vCPUs (Intel Xeon).", "r²SCAN single point, 64 runs: from 13 s (24 atoms, 120 k-points, light settings) to 3.3 min (24 atoms, 320 k-points, spin-polarised) on 16 vCPUs, summing to 71 min.", "r²SCAN relaxation, 9 runs: from 58 s (24 atoms, 144 k-points, 7 steps) to 3.6 min (24 atoms, 144 k-points, spin-polarised, 5 steps) on 16 vCPUs (Intel Xeon), summing to 17 min.", "r²SCAN single point with band energies (24 atoms, 297 k-points, bands at 203 k-points, spin-polarised): 2.8 min on 16 vCPUs (Intel Xeon).", "r²SCAN single point with density of states (24 atoms, 72 k-points, 576-point k-mesh for the density of states, spin-polarised): 97 s on 16 vCPUs (Intel Xeon).", "r²SCAN+SOC single point with density of states (24 atoms, 72 k-points, 576-point k-mesh for the density of states): 4.1 min on 16 vCPUs (Intel Xeon).", "Together these used 26 vCPU-hours."]}}